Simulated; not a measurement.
{"formula": "Sc5Se2", "space_group": "C2/c", "property": "electric field gradients and quadrupole couplings", "method": {"name": "r²SCAN", "program": "dft", "known_error": "In our tests on 74 crystals, 83 quadrupole couplings of various elements lay typically 10% from the measured ones, and within 25% four times in five, though small ones can be far off."}, "notes": ["The gradients are for atoms at rest. Vzz is the tensor's principal value of largest size. A coupling is the size of eQVzz/h, for the isotope's tabulated quadrupole moment Q (Stone, IAEA, INDC(NDS)-0833, 2021). A site's number counts its element's sites in the structure's order."], "caution": "Some of these results are doubtful; see the notes after them.", "structure": {"cell": {"a": 15.252, "b": 6.277, "c": 6.493, "beta": 96.8}, "sites": [["Sc", "4e", 0, 0.1195, 0.25], ["Sc", "8f", 0.0987, 0.4414, 0.925], ["Sc", "8f", 0.2225, 0.1304, 0.2863], ["Se", "8f", 0.1127, 0.1702, 0.6013]], "relaxed_in": "r²SCAN", "starting_structure": "a calculated one from the Alexandria database"}, "values": {"sites": {"Sc1": {"Vzz_1e21_V_per_m2": 1.84, "asymmetry": 0.06, "Vzz_axis": "at 44° to its shortest bond (to Se)", "isotope": "45Sc", "quadrupole_coupling_size_MHz": 9.81, "highest_NQR_line_MHz": 2.1}, "Sc2": {"Vzz_1e21_V_per_m2": 2.92, "asymmetry": 0.96, "Vzz_axis": "at 21° to its shortest bond (to Se)", "isotope": "45Sc", "quadrupole_coupling_size_MHz": 15.5, "highest_NQR_line_MHz": 3.0}, "Sc3": {"Vzz_1e21_V_per_m2": -2.93, "asymmetry": 0.7, "Vzz_axis": "at 75° to its shortest bond (to Se)", "isotope": "45Sc", "quadrupole_coupling_size_MHz": 15.6, "highest_NQR_line_MHz": 3.16}, "Se": {"Vzz_1e21_V_per_m2": 4.34, "asymmetry": 0.5}}}, "ground_state": {"method": "r²SCAN", "program": "dft", "energy_above_hull_meV_per_atom": 78, "magnetic_order": "none"}, "notes_on_the_results": {"notes": ["At Se, a coarser mesh of k-points may change the gradient by up to a quarter, or by 0.04 × 10²¹ V/m² where it is small.", "Where the asymmetry is near 1, Vzz's sign and axis say little."]}, "run_times": {"this_property": ["r²SCAN single point with electric field gradients, 2 runs (14 atoms): 18 s (320 k-points) and 36 s (720 k-points) on 16 vCPUs (AMD EPYC)."]}}